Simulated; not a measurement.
{"formula": "Zn2Mn(PO4)2", "space_group": "P-1", "property": "Bader charges", "method": {"name": "r²SCAN+U (U = 1.7 eV on Mn), with Bader's analysis of the density", "program": "our DFT code", "known_error": "In our tests on over 100 crystals, our DFT code's and VASP's mean charges of an element differed by 0.01 e in the median, and by about 0.3 e at most, in perchlorates, where our DFT code's match a calculation with all the electrons."}, "notes": ["A Bader charge is not an oxidation state: in a salt it's usually smaller, and in an alloy it also counts how the atoms share the space.", "Our own script averages the atoms' charges, and gives any maximum of the density on a bond between two like atoms of a non-metal or metalloid to those atoms.", "The remaining notes are on the crystal's structure and ground state.", "In our tests on oxides of divalent Mn or Ni, the gap in r²SCAN with a U was mostly too narrow, by up to 1.8 eV.", "r²SCAN+U can choose the wrong magnetic order, or give one to a crystal that really has none."], "caution": "The crystal's structure or ground state is in some doubt; see the notes after the results.", "structure": {"cell": {"a": 5.065, "b": 5.165, "c": 6.468, "alpha": 74.22, "beta": 86.49, "gamma": 65.99}, "sites": [["Zn", "2i", 0.2901, 0.2442, 0.3104], ["Mn", "1a", 0, 0, 0], ["P", "2i", 0.349, 0.3757, 0.7754], ["O", "2i", 0.1257, 0.6888, 0.6789], ["O", "2i", 0.2474, 0.2355, 0.9898], ["O", "2i", 0.3541, 0.6176, 0.1879], ["O", "2i", 0.3884, 0.1721, 0.6278]], "relaxed_in": "r²SCAN+U (U = 1.7 eV on Mn)", "starting_structure": "a calculated one from the Open Quantum Materials Database"}, "values": {"mean_charges_e": {"Zn": 1.43, "Mn": 1.59, "P": 3.87, "O": -1.52}, "mean_basin_volumes_Å3": {"Zn": 9.7, "Mn": 11.8, "P": 2.7, "O": 14.0}}, "ground_state": {"method": "r²SCAN+U", "program": "our DFT code", "energy_above_hull_meV_per_atom": 20, "magnetic_order": "ferromagnetic", "kind_of_order_is_decided_in_this_method": false}, "notes_on_the_results": {"notes": ["The remaining notes are on the crystal's structure and ground state.", "The crystal lies 20 meV per atom above another structure of this formula, one built by analogy with a form of Mg₂MnP₂O₈, in space group P2_1/c.", "The magnetic order is undecided, since the lowest states are too close to rank with confidence.", "The gap depends on the order: in r²SCAN+U and on the same k-points, another state, with opposed spins and no net moment, has a gap that is 0.08 eV wider."]}, "run_times": {"this_property": ["Our DFT code, r²SCAN+U single point with Bader charges (13 atoms, 320 k-points, spin-polarised): 36 s on 16 vCPUs (AMD EPYC)."]}}